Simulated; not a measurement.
{"formula": "PdB2O4", "space_group": "I-42d", "property": "point defect", "of": {"defect": "interstitial H"}, "method": {"name": "HSE06 supercell at one k-point, with the atoms held where r²SCAN left them after a search in PBEsol, and corrected for its size", "program": "VASP 6.6.1, with our DFT code for the band gap and the permittivities, and pydefect 0.10.1 for the correction", "known_error": "Hydrogen's levels were 0.09 eV from measured ones on average in eight semiconductors."}, "notes": ["Charges from +1 to −1 were calculated, in a supercell of 126 atoms whose images lie 11.7 Å apart. There, at one mean-value k-point, away from Γ, VASP relaxed twelve defect structures with PBEsol, and then, with r²SCAN, the best at each charge that the defect held. A relaxation stops, often at its first step in the second functional, once it is predicted to gain under 4 meV more in the first or 8 meV in the second, and that gain is counted. One that runs out of steps may have up to 50 meV left. The size correction (after Kumagai and Oba) uses a static permittivity of 6.3 to 6.5 by axis.", "Only its likeliest places were calculated, so a lower one may have been missed. Only the nearest neighbours are listed, so longer bonds may be left out.", "In such a compound of Pd, HSE06's gap may be too wide as well as too narrow, and the levels' depths err with it.", "The remaining notes are on the crystal's structure and ground state.", "In our tests on compounds of Rh, Ir, Pd, Pt or Au with oxygen or a halogen, the gap in r²SCAN was typically 30 to 50% narrower than HSE06's, which may itself be too wide."], "structure": {"cell": {"a": 11.685, "c": 5.709}, "sites": [["Pd", "4a", 0, 0, 0], ["Pd", "8d", 0.4196, 0.25, 0.125], ["B", "8d", 0.9992, 0.25, 0.125], ["B", "16e", 0.1483, 0.6846, 0.4465], ["O", "8d", 0.2487, 0.25, 0.125], ["O", "8d", 0.5893, 0.25, 0.125], ["O", "16e", 0.0698, 0.6625, 0.248], ["O", "16e", 0.0736, 0.1872, 0.2913]], "relaxed_in": "r²SCAN", "starting_structure": "a measured one from the Crystallography Open Database"}, "values": {"host_band_gap_eV": 2.92, "stable_charges": [1, 0], "transition_levels": [{"charges": "+1/0", "above_valence_band_eV": 2.24, "below_conduction_band_eV": 0.69}]}, "ground_state": {"method": "r²SCAN", "program": "our DFT code", "energy_above_hull_meV_per_atom": 0, "magnetic_order": "none"}, "notes_on_the_results": {"notes": ["VASP then ran HSE06 on two of the defect's structures and on the perfect cell, with the atoms held. Those are the states that were stable in r²SCAN or might become so, and the hybrid hasn't tested any other charge. The valence-band top is the perfect cell's highest level, moved by r²SCAN's step from its k-point to the true top, and the gap of 2.9 eV is HSE06's by our DFT code.", "As the Fermi level rises through the gap, the defect's charge goes from +1 to 0. (+1/0) lies 2.24 eV above the valence-band top and 0.69 eV below the conduction-band bottom. No negative state was found to be stable in the gap.", "Counting from the valence-band top, the study from r²SCAN's energies, in the same gap, has (+1/0) at 2.00 eV.", "At a charge of +1, it has 1 O at 1.00 Å. At a charge of 0, with one unpaired electron and 69% of the atoms' spin on one Pd, it has 1 Pd at 1.48 Å."]}, "run_times": {"this_property": ["Our DFT code, r²SCAN single point (42 atoms, 24 k-points): 22 s on 4 vCPUs (Intel Xeon).", "Our DFT code, HSE06 single point with band energies (42 atoms, 45 k-points, bands at 2 k-points): 4.4 min on 16 vCPUs (Intel Xeon).", "Our DFT code, r²SCAN single point with band energies (42 atoms, 45 k-points, bands at 4 k-points): 27 s on 4 vCPUs (Intel Xeon).", "Our DFT code, r²SCAN DFPT Γ-point phonons, permittivity and Born charges with their ground state (42 atoms, 81 k-points, further k-points of its own for the field's response): 5.7 min on 16 vCPUs (AMD EPYC).", "pydefect, finite-size charge corrections, 13 runs: 2 to 4 s each on 4 vCPUs, summing to 39 s.", "Its runs, timed or not, include those on the perfect crystal, and the semilocal search for the defect's structures."]}}